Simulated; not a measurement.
{"formula": "AgGa2Al3", "space_group": "C2/m", "property": "Bader charges", "method": {"name": "r²SCAN, with Bader's analysis of the density", "program": "our DFT code", "known_error": "In our tests on over 100 crystals, our DFT code's and VASP's mean charges of an element differed by 0.01 e in the median, and by about 0.3 e at most, in perchlorates, where our DFT code's match a calculation with all the electrons."}, "notes": ["Sites are numbered by element in the order of the structure's list, and are given only where an element's atoms differ by 0.05 e or more.", "A Bader charge is not an oxidation state: in a salt it's usually smaller, and in an alloy it also counts how the atoms share the space.", "Our own script averages the atoms' charges, and gives any maximum of the density on a bond between two like atoms of a non-metal or metalloid to those atoms.", "Electrons between the atoms, as in an electride, count as an atom's unless the density has a maximum there."], "values": {"mean_charges_e": {"Ag": -0.75, "Ga": -0.65, "Al": 0.69}, "charges_of_unlike_sites_e": {"Ga1": -0.48, "Ga2": -0.72, "Ga3": -0.71}, "mean_basin_volumes_Å3": {"Ag": 20.3, "Ga": 19.4, "Al": 13.3}}, "structure": {"cell": {"a": 5.109, "b": 8.829, "c": 8.951, "beta": 100.93}, "sites": [["Ag", "4g", 0, 0.3337, 0], ["Ga", "2a", 0, 0, 0], ["Ga", "2d", 0, 0.5, 0.5], ["Ga", "4h", 0, 0.167, 0.5], ["Al", "4i", 0.2508, 0, 0.7471], ["Al", "8j", 0.2488, 0.3323, 0.7479]], "relaxed_in": "r²SCAN", "starting_structure": "a calculated one from the Alexandria database"}, "ground_state": {"method": "r²SCAN", "program": "our DFT code", "energy_above_hull_meV_per_atom": 77, "magnetic_order": "none"}, "run_times": {"this_property": ["Our DFT code, r²SCAN single point with Bader charges (12 atoms, 480 k-points): 13 s on 16 vCPUs (AMD EPYC)."]}}